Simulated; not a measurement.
{"formula": "Ti2CoIr2CuGa2", "space_group": "P-4m2", "property": "magnetic moments under pressure", "method": {"name": "r²SCAN, from cells of slightly less and more volume with the shape and atoms relaxed, at 0 K", "program": "dft", "known_error": "In our tests of r²SCAN on three strongly magnetic metals, the net moment's fall with pressure was within 12% of the measured one in two of them, but three times too small in YFe₂, and in 29 crystals whose d ln m/d ln V was 1 or more, another meta-GGA found no magnetic order in half, and typically differed by a factor of two in the rest."}, "notes": ["The values leave out spin–orbit coupling.", "The remaining notes are on the crystal's structure and ground state.", "r²SCAN puts the magnetic metals Cr, Fe and Co too low in energy beside many of their compounds, so one that has been made can seem unstable, most of all where that element is among its competing phases.", "r²SCAN can give a metal moments that are too large, or that the real one lacks, and can choose the wrong order."], "structure": {"cell": {"a": 4.266, "c": 6.047}, "sites": [["Ti", "2g", 0, 0.5, 0.2458], ["Co", "1a", 0, 0, 0], ["Ir", "1b", 0.5, 0.5, 0], ["Ir", "1d", 0, 0, 0.5], ["Cu", "1c", 0.5, 0.5, 0.5], ["Ga", "2g", 0, 0.5, 0.7512]], "relaxed_in": "r²SCAN", "starting_structure": "a calculated one from the Open Quantum Materials Database"}, "values": {"log_moment_slope_with_log_volume": 1.01, "hydrostatic_bulk_modulus_GPa": 202}, "ground_state": {"method": "r²SCAN", "program": "dft", "energy_above_hull_meV_per_atom": 26, "magnetic_order": "antiferromagnetic"}, "notes_on_the_results": {"notes": ["With 2% less and more volume (steps of 0.02 in ln V), and the shape and atoms relaxed, in the same magnetic order, the pressure changes by +4.22 and −3.85 GPa, which is a bulk modulus of 202 GPa. Each 1% of volume changes a by 0.32% and c by 0.36%.", "The integral of the spin density's size, which is 0.26 μB per atom, changes by −2.05% when squeezed and by +1.99% when stretched, so d ln m/d ln V is 1.01."]}, "run_times": {"this_property": ["r²SCAN relaxation in a fixed cell, 5 runs (16 atoms, 392 k-points, spin-polarised): from 57 s (1 step) to 2.7 min (2 steps) on 16 vCPUs (Intel Xeon), summing to 8.7 min."]}}